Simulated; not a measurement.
{"formula": "Ca2Ag3F7", "space_group": "Cmc2_1", "property": "Bader charges", "method": {"name": "r²SCAN, with Bader's analysis of the density", "program": "our DFT code", "known_error": "In our tests on over 100 crystals, our DFT code's and VASP's mean charges of an element differed by 0.01 e in the median, and by about 0.3 e at most, in perchlorates, where our DFT code's match a calculation with all the electrons."}, "notes": ["Sites are numbered by element in the order of the structure's list, and are given only where an element's atoms differ by 0.05 e or more.", "A Bader charge is not an oxidation state: in a salt it's usually smaller, and in an alloy it also counts how the atoms share the space.", "Our own script averages the atoms' charges, and gives any maximum of the density on a bond between two like atoms of a non-metal or metalloid to those atoms.", "The remaining notes are on the crystal's structure and ground state.", "r²SCAN puts Cu's and Ag's filled d levels too high, so such a compound's gap is typically 1 to 2 eV too narrow, and can close."], "values": {"mean_charges_e": {"Ag": 0.75, "Ca": 1.68, "F": -0.8}, "charges_of_unlike_sites_e": {"F1": -0.81, "F2": -0.81, "F3": -0.82, "F4": -0.77}, "mean_basin_volumes_Å3": {"Ag": 19.3, "Ca": 11.6, "F": 14.5}}, "structure": {"cell": {"a": 21.08, "b": 5.689, "c": 6.081}, "sites": [["Ag", "4a", 0, 0.2208, 0], ["Ag", "8b", 0.2158, 0.3024, 0.1487], ["Ca", "8b", 0.102, 0.249, 0.5662], ["F", "4a", 0, 0.3799, 0.6209], ["F", "8b", 0.0698, 0.0548, 0.2684], ["F", "8b", 0.1393, 0.4509, 0.8585], ["F", "8b", 0.1951, 0.0802, 0.4679]], "relaxed_in": "r²SCAN", "starting_structure": "a calculated one from the Alexandria database"}, "ground_state": {"method": "r²SCAN", "program": "our DFT code", "energy_above_hull_meV_per_atom": 74, "magnetic_order": "none"}, "run_times": {"this_property": ["Our DFT code, r²SCAN single point with Bader charges (24 atoms, 144 k-points): 23 s on 16 vCPUs (AMD EPYC)."]}}